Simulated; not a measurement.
{"formula": "Cs2FeCl4", "space_group": "I4/mmm", "property": "band gap and magnetic moments under pressure", "method": {"name": "r²SCAN+U+rVV10 (U = 2.5 eV on Fe), from cells of slightly less and more volume with the shape and atoms relaxed, at 0 K", "program": "dft", "known_error": "In our tests of r²SCAN on nine mostly stiff crystals without moments, the gap's dE/d ln V was on average 1.0 eV from the measured one and its dE/dP 7 meV per GPa, though a soft crystal's error per GPa can be many times that, and those tests say nothing of a magnet's slopes."}, "notes": ["The remaining notes are on the crystal's structure and ground state.", "In our tests on five chlorides and bromides, the gap in r²SCAN with a U was up to 1.5 eV too narrow.", "r²SCAN+U+rVV10 can choose the wrong magnetic order, or give one to a crystal that really has none."], "caution": "Some of these results are doubtful; see the notes after them.", "structure": {"cell": {"a": 5.09, "c": 16.547}, "sites": [["Cs", "4e", 0, 0, 0.3577], ["Fe", "2a", 0, 0, 0], ["Cl", "4c", 0, 0.5, 0], ["Cl", "4e", 0, 0, 0.1478]], "relaxed_in": "r²SCAN+U+rVV10 (U = 2.5 eV on Fe)", "starting_structure": "a calculated one from the Alexandria database"}, "values": {"gap_slope_with_pressure_meV_per_GPa": -14.7, "gap_slope_with_log_volume_eV": 0.34, "least_direct_gap_slope_with_log_volume_eV": null, "log_moment_slope_with_log_volume": 0.05, "hydrostatic_bulk_modulus_GPa": 23.2}, "ground_state": {"method": "r²SCAN+U+rVV10", "program": "dft", "energy_above_hull_meV_per_atom": 4, "band_gap_eV": 3.27, "magnetic_order": "antiferromagnetic"}, "notes_on_the_results": {"notes": ["With 2% less and more volume (steps of 0.02 in ln V), and the shape and atoms relaxed, in the same magnetic order, the pressure changes by +0.49 and −0.43 GPa, which is a bulk modulus of 23.2 GPa. Each 1% of volume changes a by 0.35% and c by 0.31%.", "The r²SCAN+U+rVV10 gap changes by −7 meV when squeezed and by +7 meV when stretched, so dE/d ln V is 0.34 eV and dE/dP is −14.7 meV per GPa.", "The least direct gap changes by −18 meV when squeezed and by +1 meV when stretched. Those make no single slope. The squeezed side alone gives a dE/d ln V of 0.92 eV and the stretched side 0.06, and neither counts as a result.", "The integral of the spin density's size, which is 0.56 μB per atom, changes by −0.09% when squeezed and by +0.09% when stretched, so d ln m/d ln V is 0.05.", "A slope of under 1 eV in the volume is within the method's error, so even its sign is unsure.", "The remaining notes are on the crystal's structure and ground state.", "An estimate puts this formula's other structure higher. It rests on a stored DFT result in the DFT code's r²SCAN+U, shifted by a fit to the scale of the DFT code's r²SCAN+U+rVV10. Only the shift depends on a structure that a learned potential relaxed."]}, "run_times": {"this_property": ["r²SCAN+U+rVV10 relaxation in a fixed cell, 6 runs (14 atoms, 120 k-points, spin-polarised): from 20 s (3 steps) to 32 s (1 step) on 16 vCPUs (Intel Xeon), summing to 2.7 min.", "r²SCAN+U+rVV10 single point with band energies, 3 runs (14 atoms, 120 k-points, bands at 32 k-points, spin-polarised): 17 to 31 s each on 16 vCPUs (Intel Xeon), summing to 68 s.", "Together these used 61 vCPU-minutes."]}}